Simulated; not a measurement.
{"property": "core-level binding energies and their shifts (XPS)", "surface": "hydroxylated α-Al₂O₃(0001), with 15.3 bridging OH per nm²", "species": "Ta(OEt)5 (pentaethoxotantalum), adsorbed whole. Its Ta is bonded to 1 O of the surface. It accepts 6 hydrogen bonds.", "structure_from": "r²SCAN+rVV10 in our DFT code relaxed it, after a search with a learned potential. It's the lowest structure found in which the adsorbate stays whole, and its reactions, which may lead lower, weren't searched for. In that functional it lies at -2.05 eV from the clean slab and the free adsorbate.", "series": ["Core levels after adsorption of compounds of Ta on hydroxylated α-Al₂O₃(0001), with 15.3 bridging OH per nm², changing the ligands", "Core levels after adsorption of Ta(OEt)5 on the metals, nitrides and oxides that meet in selective deposition, changing the surface"], "slab": "The slab was cut from the bulk crystal, with 4 Al–O₃–Al layers, of which the lowest is held. Each outer Al was replaced by three H. Its back is bare and relaxed. Here its cell has 49 Al, 89 O, 46 H, Ta and 10 C in all, on 1.37 nm², which makes 0.73 of the added species per nm².", "definition": "A binding energy is the energy that takes one electron out of that atom's core shell, with the other electrons relaxed and the nuclei held, as in the main line of an X-ray photoelectron spectrum (XPS). It counts from the clean face's vacuum level, with the substrate's own lines held where they are on the clean face, as spectra are aligned in practice. A measured spectrum counts from the sample's Fermi level, and so lies several eV lower, so it's the distances between the lines here, the substrate's included, that compare with one. A shift is this line less the other, so that a positive one is a higher binding energy. Its initial-state part is the change in the depth of the shell's Kohn–Sham level without a hole, and its final-state part is the rest, which is negative where the hole is better screened. Satellites, multiplets and vibrations are left out.", "method": "Plane-wave PAW DFT in VASP 6.6.1, in r²SCAN, HSE06 and PBEsol, all on that one structure, with a cutoff of 450 eV, real-space projectors, Gaussian smearing of 0.05 eV, the Γ point, and the Coulomb kernel cut off across the vacuum. The PAW files are Al_GW, O, H, Ta_pv and C. Each energy is the difference of two self-consistent total energies, with and without the hole (ΔSCF). The hole is spherical and has no spin, and the rest of the core is frozen. The runs have no spin. The electron leaves the slab. Our own classical correction turns the thin slab, with a hole in every cell, into a thick solid with one hole. It treats the hole as a charge in a layered dielectric (after Komsa and Pasquarello, Phys. Rev. Lett. 110, 095505, 2013), whose permittivity is the slab's own answer to a field in r²SCAN. With a hole the bands' fillings are held, with few or no empty bands, so VASP's warnings of too few bands and of their order are expected. The energy is minimised until a step gains under 3 meV, or for at most 16 steps (twice, if those still gain over 30), in PBEsol from the ground state's orbitals, and then in each other functional from the last one's. That aims at the state which grows out of the ground state, though where the hole pulls an empty level down, electrons can drift into it. Charges are Bader's, from critic2, and count the hole's own. They're only a rough guide to a shift, since a hole makes its atom's basin swell, and the border between two atoms of one element moves easily. So a species' gain of Bader electrons overstates what the hole draws from the slab, most of all where its atom is bonded to the surface. A bond here is a distance within about 0.4 Å of the sum of two covalent radii.", "scale": "The calculation gives only differences, so each functional is made to match one measured line of each element, which no shift depends on: Ta 4f7/2 at 21.6 eV from the Fermi level in tantalum (as given by the X-Ray Data Booklet), with HSE06 made to match r²SCAN on TaCl5 gas instead; O 1s at 539.9 eV in H2O gas (as given by Ozaki et al., 2016); C 1s at 290.84 eV in CH4 gas (as given by Wang and Chong, 2025); Al 2p3/2 at 72.7 eV from the Fermi level in aluminium (as given by Preobrajenski et al., 2021), with HSE06 made to match r²SCAN on AlCl3 gas instead. ", "known_errors": "Our lab check was on OH, water and small molecules on oxides, half of them on TiO₂. r²SCAN missed 14 measured shifts between two lines of one element in one sample by 0.30 eV on average, or 11% of their mean size (HSE06 by 0.31 eV and PBEsol by 0.29 eV), and by 1.1 at most, and had the right sign in 14 of the 14 of 0.2 eV or more. It missed 4 distances between lines of unlike elements by 0.34 eV on average, or 0.16% (HSE06 by 0.26 eV and PBEsol by 0.53 eV), and by 0.5 at most. That met our own marks. It had no case like this one, with such a species on this sort of substrate, so these values' errors may be larger. A transition metal's own line in a compound is less sure: r²SCAN missed 6 measured shifts of Ti, Cr, Fe and Co between gases by 0.45 eV on average, or 18% (HSE06 by 0.30 eV). The scale of Ta and Al is set in a metallic crystal, and carries over to other materials less well. On such scales r²SCAN's binding energies of gases were off from measurements by -0.1 to +0.1 eV for Sn, -1.2 to -0.3 eV for Ti, -1.1 to -0.3 eV for Cr, +0.3 to +0.4 eV for Fe and +0.2 to +0.9 eV for Co (at most 0.3%), and no other element was tested. A distance between such a line and another element's has that error too, and shifts between like compounds should be surer. On the molecules by which we chose the PAW files, r²SCAN's shifts differed on average from those of all-electron PySCF, whose whole core relaxes, by 0.19 eV for Ta (6%; 3 molecules; 0.07 eV in the final-state part alone), 0.03 eV for O (2%; 8 molecules; 0.05 eV in the final-state part alone), 0.05 eV for C (1%; 10 molecules; 0.03 eV in the final-state part alone) and 0.15 eV for Al (6%; 6 molecules; 0.09 eV in the final-state part alone). In tests on a few insulators and semiconductors, a line moved by 0.03 eV on average and 0.16 at most with the holes twice as far apart, at the same coverage (21 holes, in PBEsol); by 0.03 eV on average and 0.10 at most with a thicker slab (9 holes, in PBEsol); by 0.01 eV on average and 0.08 at most with a finer k-mesh (15 holes, in PBEsol); by 0.03 eV on average and 0.13 at most with a cutoff of 600 eV and exact projectors (9 holes, in r²SCAN). Between our thin slabs of one compound, the distance of the substrate's own lines from each other varies by up to about 0.4 eV (0.7 in SrTiO₃). No shift of a surface species from a free molecule was checked against measurements, and such a one also has the error of the face's vacuum level. The lines are for this coverage, and include the field of the species in the other cells. In three PBEsol tests outside metals, a quarter of the coverage moved a line by 0.14 to 0.37 eV, or 14 to 27% of the species' change to the vacuum level. A line also depends on its structure: bonds 0.02 Å shorter moved one molecule's Hf 4f by 0.22 eV.", "substrate": {"about": "Its own lines are of a hole on one atom near the clean slab's middle, which is only 4 Å under its outermost atoms, moved by their initial-state shifts to the mean of that element's atoms there.", "binding_energy_eV": {"Al 2p3/2": {"r²SCAN": 77.52, "HSE06": 77.42, "PBEsol": 77.28}, "O 1s": {"r²SCAN": 534.24, "HSE06": 534.16, "PBEsol": 534.34}}, "standard_deviation_of_those_atoms'_levels_in_r²SCAN_eV": {"Al": 0.13, "O": 0.04}, "electronic_permittivity_in_the_slab's_middle_in_r²SCAN": 3.1, "change_of_the_vacuum_level_from_the_clean_face's_in_r²SCAN_eV": -0.13}, "lines": [{"line": "Ta 4f7/2", "atom": "Ta1", "which_is": "Ta in Ta(OEt)5, bonded to 5 O, and to O of the surface", "atoms_like_it_with_itself": 1, "bond_lengths_ang": {"O": [1.91, 1.95, 1.96, 1.97, 1.99], "surface O": [2.18]}, "height_over_the_clean_face's_outermost_heavy_atom_ang": 2.5, "binding_energy_eV": {"r²SCAN": 30.6, "HSE06": 30.69, "PBEsol": 30.0}, "shifts": [{"from": "free Ta(OEt)5's Ta bonded to 5 O", "eV": {"r²SCAN": -0.57, "HSE06": -0.54, "PBEsol": -0.62}, "initial-state_part_in_r²SCAN_eV": 0.33, "final-state_part_in_r²SCAN_eV": -0.9}], "in_r²SCAN": {"bader_charge_without_and_with_the_hole_e": [2.94, 2.78], "species'_gain_of_bader_electrons_with_the_hole": 0.21, "correction_for_the_hole's_images_already_included_eV": 2.61}}, {"line": "O 1s", "atom": "O2", "which_is": "O in Ta(OEt)5, bonded to C and Ta", "atoms_like_it_with_itself": 5, "bond_lengths_ang": {"C": [1.41], "Ta": [1.96]}, "hydrogen_bonds": ["accepted from O, 1.94 Å from the H", "accepted from O, 2.09 Å from the H"], "height_over_the_clean_face's_outermost_heavy_atom_ang": 2.5, "binding_energy_eV": {"r²SCAN": 535.7, "HSE06": 535.67, "PBEsol": 535.83}, "shifts": [{"from": "the substrate's own line", "eV": {"r²SCAN": 1.46, "HSE06": 1.51, "PBEsol": 1.48}, "initial-state_part_in_r²SCAN_eV": 1.66, "final-state_part_in_r²SCAN_eV": -0.2}, {"from": "free Ta(OEt)5's O bonded to C and Ta", "eV": {"r²SCAN": -0.97, "HSE06": -1.02, "PBEsol": -0.96}, "initial-state_part_in_r²SCAN_eV": -0.13, "final-state_part_in_r²SCAN_eV": -0.84}], "in_r²SCAN": {"bader_charge_without_and_with_the_hole_e": [-1.2, -0.72], "species'_gain_of_bader_electrons_with_the_hole": 0.12, "range_of_the_like_atoms'_initial-state_shifts_from_this_one_eV": [-0.32, 0.17], "correction_for_the_hole's_images_already_included_eV": 2.59}}, {"line": "C 1s", "atom": "C3", "which_is": "C in Ta(OEt)5, bonded to 2 H, O and C", "atoms_like_it_with_itself": 5, "bond_lengths_ang": {"H": [1.1, 1.1], "O": [1.42], "C": [1.52]}, "height_over_the_clean_face's_outermost_heavy_atom_ang": 3.0, "binding_energy_eV": {"r²SCAN": 290.72, "HSE06": 290.75, "PBEsol": 290.69}, "shifts": [{"from": "free Ta(OEt)5's C bonded to 2 H, O and C", "eV": {"r²SCAN": -0.96, "HSE06": -0.98, "PBEsol": -0.99}, "initial-state_part_in_r²SCAN_eV": -0.13, "final-state_part_in_r²SCAN_eV": -0.83}], "in_r²SCAN": {"bader_charge_without_and_with_the_hole_e": [0.56, -0.57], "species'_gain_of_bader_electrons_with_the_hole": 0.09, "range_of_the_like_atoms'_initial-state_shifts_from_this_one_eV": [-0.15, 0.28], "correction_for_the_hole's_images_already_included_eV": 2.62}}, {"line": "C 1s", "atom": "C4", "which_is": "C in Ta(OEt)5, bonded to 3 H and C", "atoms_like_it_with_itself": 5, "bond_lengths_ang": {"H": [1.09, 1.09, 1.09], "C": [1.52]}, "height_over_the_clean_face's_outermost_heavy_atom_ang": 3.7, "binding_energy_eV": {"r²SCAN": 289.46, "HSE06": 289.47, "PBEsol": 289.45}, "shifts": [{"from": "free Ta(OEt)5's C bonded to 3 H and C", "eV": {"r²SCAN": -0.88, "HSE06": -0.9, "PBEsol": -0.89}, "initial-state_part_in_r²SCAN_eV": -0.09, "final-state_part_in_r²SCAN_eV": -0.79}], "in_r²SCAN": {"bader_charge_without_and_with_the_hole_e": [0.06, -1.08], "species'_gain_of_bader_electrons_with_the_hole": 0.08, "range_of_the_like_atoms'_initial-state_shifts_from_this_one_eV": [-0.18, 0.21], "correction_for_the_hole's_images_already_included_eV": 2.68}}, {"line": "O 1s", "atom": "O5", "which_is": "surface O bonded to H and Al, and to Ta of the species", "atoms_like_it_with_itself": 1, "bond_lengths_ang": {"H": [0.99], "Al": [1.91], "species Ta": [2.18]}, "hydrogen_bonds": ["donated to O, 1.91 Å from the H", "donated to O, 2.18 Å from the H"], "height_over_the_clean_face's_outermost_heavy_atom_ang": 0.3, "binding_energy_eV": {"r²SCAN": 536.08, "HSE06": 536.05, "PBEsol": 536.02}, "shifts": [{"from": "the substrate's own line", "eV": {"r²SCAN": 1.83, "HSE06": 1.9, "PBEsol": 1.68}, "initial-state_part_in_r²SCAN_eV": 1.74, "final-state_part_in_r²SCAN_eV": 0.09}], "in_r²SCAN": {"bader_charge_without_and_with_the_hole_e": [-1.46, -0.91], "correction_for_the_hole's_images_already_included_eV": 2.42}}], "agreement_of_the_functionals": {"shifts_whose_sign_they_agree_on": 6, "shifts_whose_sign_they_disagree_on": 0, "their_mean_span": "0.08 eV, or 7% of the shifts' mean size"}, "clean_face's_top_atoms'_binding_energies_in_r²SCAN_eV": ["O bonded to H and 2 Al, 0.0 Å deep: 535.89", "O bonded to 4 Al, 2.2 Å deep: 534.48"], "structure": {"about": "In Å, with z along the outward normal. The atoms with lines are numbered, and the rest of the species and the slab's nearest atoms follow.", "cell_ang": [[12.576, 0.0, 0.0], [-6.288, 10.891, 0.0], [0.0, 0.0, 24.0]], "atoms": ["Ta1 0.00 0.00 0.00", "O2 1.95 -0.24 0.00", "C3 -2.93 -0.96 0.49", "C4 1.43 3.33 1.19", "O5 -0.02 0.15 -2.18", "C -0.73 -1.05 3.80", "C -0.74 0.24 3.01", "O 0.12 0.14 1.90", "H -1.40 -0.98 4.66", "H -1.05 -1.89 3.17", "H 0.28 -1.27 4.16", "H -1.75 0.47 2.66", "H -0.40 1.07 3.64", "C -4.23 -0.23 0.78", "O -1.94 -0.04 0.07", "H -4.55 0.35 -0.09", "H -4.11 0.46 1.62", "H -5.02 -0.94 1.04", "H -3.08 -1.71 -0.29", "H -2.58 -1.49 1.38", "C 0.00 -4.26 0.81", "C 0.71 -2.93 0.63", "O -0.15 -1.98 0.03", "H -0.94 -4.12 1.36", "H -0.21 -4.71 -0.16", "H 0.63 -4.95 1.37", "H 1.60 -3.07 0.00", "H 1.04 -2.54 1.60", "C 0.02 3.07 0.70", "O 0.00 1.96 -0.17", "H 1.80 2.48 1.76", "H 2.11 3.48 0.34", "H 1.46 4.22 1.82", "H -0.65 2.88 1.55", "H -0.37 3.94 0.15", "C 4.18 0.42 0.64", "C 2.97 -0.42 0.96", "H 4.92 0.36 1.44", "H 4.65 0.07 -0.28", "H 3.90 1.47 0.52", "H 2.56 -0.16 1.95", "H 3.25 -1.48 0.99", "H 0.73 0.76 -2.39", "H -0.70 -2.52 -1.59", "H -2.55 0.09 -1.64", "Al 0.23 -1.32 -3.37", "H 2.77 0.48 -1.61", "H 0.96 2.78 -1.64", "H -1.43 2.04 -1.62", "H 1.97 -1.54 -1.63", "H -1.72 -4.53 -1.61", "H 5.47 1.62 -1.62", "H -5.00 -1.15 -1.66", "H -3.02 -2.25 -2.49", "H 5.05 -0.68 -2.45", "Al -1.64 0.81 -3.77", "O 0.70 -4.42 -2.47", "H 2.09 5.06 -1.65", "H 1.44 -3.78 -2.44", "O -3.78 -2.85 -2.47", "O 4.30 -1.31 -2.47", "O 1.78 -1.79 -2.54", "O 5.34 1.36 -2.53", "O -0.94 -2.40 -2.52", "O -1.77 2.22 -2.50", "O 2.64 0.72 -2.53"]}, "run_times": ["the ground state of a slab in VASP, in PBEsol and then r²SCAN and then HSE06, with its answer to a field (195 atoms): 3,401 s on 16 vCPUs (AMD EPYC).", "a core hole of a slab in VASP, in PBEsol and then r²SCAN and then HSE06, 5 runs (195 atoms): 1,384 to 1,820 s each on 16 vCPUs (AMD EPYC, Intel Xeon)."]}